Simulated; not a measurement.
{"formula": "Cu2MgCr4S8", "space_group": "R-3m", "property": "refractive index and optical absorption", "method": {"name": "r²SCAN by independent particles, moved to HSE06's gap, without excitons, local fields, phonons or spin–orbit coupling", "program": "dft", "known_error": "We have no test on magnets, and in our tests on 54 other crystals with direct gaps over 1.2 eV, it missed the refractive index measured below the gap by 3% on average."}, "notes": ["In a magnet one shift for all transitions is crude, and those within an ion's own shell, which colour many such crystals, are missing.", "HSE06 can open a false gap in a magnetic chalcogenide, pnictide or intermetallic compound of V, Cr, Fe, Co or Ni that is really a metal, or make a real gap far too wide: in one of our tests three times the measured one.", "The onsets share the error of HSE06's gap. In our tests on 44 magnetic insulators of 3d metals, HSE06 missed the measured gap, mostly an edge of absorption, by 0.7 eV on average, and was usually too wide.", "Coordinates of k are in the reciprocal axes of the conventional cell.", "The remaining notes are on the crystal's structure and ground state.", "r²SCAN can choose the wrong magnetic order, or give one to a crystal that really has none."], "caution": "Some of these results are doubtful; see the notes after them.", "structure": {"cell": {"a": 6.999, "c": 17.822}, "sites": [["Cu", "6c", 0, 0, 0.1406], ["Mg", "3a", 0, 0, 0], ["Cr", "3b", 0, 0, 0.5], ["Cr", "9e", 0.5, 0, 0], ["S", "6c", 0, 0, 0.2635], ["S", "18h", 0.1576, 0.8424, 0.5852]], "relaxed_in": "r²SCAN", "starting_structure": "a calculated one from the Materials Project"}, "values": {"refractive_index_at_long_wavelengths": 3.0, "electronic_permittivity": 8.98, "refractive_index_at_589_nm": 3.57, "refractive_index_at_589_nm_by_polarisation": {"across c": 3.53, "along c": 3.65}, "birefringence_at_long_wavelengths": 0.008, "birefringence_at_589_nm": 0.119, "abbe_number": null, "onset_of_direct_absorption_at_1_per_μm_eV": 1.67, "onset_above_band_gap_eV": 0.69, "onset_of_direct_absorption_at_10_per_μm_eV": 2.21, "direct_absorption_at_589_nm_per_μm": 6.4, "efficiency_of_an_ideal_solar_cell_0.5_μm_thick_by_direct_absorption_percent": 14.3}, "ground_state": {"method": "r²SCAN", "program": "dft", "energy_above_hull_meV_per_atom": 20, "magnetic_order": "ferromagnetic"}, "notes_on_the_results": {"notes": ["Every transition is moved up by 0.80 eV, which makes the least direct gap 1.62 eV, as in HSE06. The band gap in HSE06 is 0.98 eV, and without phonons nothing is absorbed between the two.", "The transition across r²SCAN's least direct gap, at a point near k = (0, 0.42, 0.9), is weak: its Kane energy 2|p|²/m is 0.05 eV, as a mean over polarisations (0.08 across c and 0.00 along c). The first transition at that point whose mean Kane energy is 1 eV or more lies 1.89 eV higher.", "Some polarisation reaches 1 per μm at 1.65 eV, and at 1.78 eV all of them do, a spread of 0.13 eV. By axis, it is first reached at 1.65 eV across c and 1.78 eV along c.", "Up to 9 eV, the mean ε₂, smoothed, has a peak of 11 at 3.5 eV.", "Light of 589 nm lies above the direct gap, so the index there is the real part of a complex one, which we haven't tested and which can change fast with the wavelength. The mean index rises by 0.1622 from 656 to 486 nm, for an Abbe number of 15.9, which doesn't count, since the crystal absorbs at or near those wavelengths.", "Sunlight (AM1.5G) offers 49.4 mA/cm² above the band gap of 0.98 eV, of which a film 500 nm thick on a mirror, with no reflection at its front, absorbs 23.1 by direct transitions. With only the radiative loss of a perfect absorber with that gap, a film's efficiency would be 14.3%. With so indirect a gap a real film also absorbs with a phonon's help, as silicon does, and could be far more efficient.", "The remaining notes are on the crystal's structure and ground state.", "Learned potentials relaxed some other structures of this formula and put them higher, and DFT didn't calculate them, so one may still be lower.", "Without a U, the gap in r²SCAN of a compound with moments on an open d shell can be several times too narrow."]}, "run_times": {"this_property": ["HSE06 single point with band energies (15 atoms, 3×3×3 k-mesh, bands at 3 k-points, spin-polarised): 37 s on 16 vCPUs (AMD EPYC).", "PBEsol+U single point, 6 runs (15 atoms, 16 k-points, spin-polarised): 10 to 24 s each on 4 vCPUs (AMD EPYC), summing to 99 s.", "PBEsol+U search for the lowest filling of the orbitals (15 atoms, 16 k-points, spin-polarised, light settings): 36 s on 4 vCPUs (AMD EPYC).", "HSE06 single point with band energies (15 atoms, 3×3×3 k-mesh, bands at 3 k-points, spin-polarised): 1.7 min on 16 vCPUs (AMD EPYC).", "r²SCAN single point with independent-particle optics, 2 runs (15 atoms, 6×6×6 k-mesh, spin-polarised): 39 s (1 k-point for the optics, 41 empty bands) and 5.8 min (72 empty bands) on 16 vCPUs (AMD EPYC).", "Together these used 2.5 vCPU-hours."]}}